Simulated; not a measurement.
{"material": "amorphous Ga₁₂Se₇₄Te₁₄", "family": "selector and phase-change alloys", "design": {"base": "Se", "second": "Ga", "second_percent": 12, "third": "Te", "third_percent": 14, "fourth": null, "fourth_percent": 0}, "nominal_atomic_percent": {"Ga": 12.0, "Se": 74.0, "Te": 14.0}, "method": "One cell of this glass. A learned potential (a NEP) made a melt of about 100 atoms at 1400 K. The DFT code then cooled it on r²SCAN+rVV10's own forces, from 1200 to 300 K at 14 K/ps under 0.3 GPa, at Γ, with large-core PAW datasets, a cutoff of 300 eV, a smearing of 0.15 eV, steps of 10 fs and a loose convergence of the electrons. It then relaxed the atoms and the volume at 0 K, with its usual datasets. One cell's values scatter about the glass's. The load was chosen to bring six trial glasses near their measured densities when a learned potential cooled them. So fast a quench leaves more disorder than a real glass has, and the composition may really crystallise or unmix. The DFT code calculated the cells in r²SCAN+rVV10 at Γ, without spin. A cell counts as relaxed if no force is over 0.15 eV/Å. A learned potential proposes how the ions follow a strain or a field, and directions in which it slides are pinned. That can leave one cell's modulus a fifth too high. The moduli are Voigt's averages, an upper bound. Neighbours are counted within 0.4 Å of the sum of their covalent radii but not across four-membered rings, and their means are over the atoms. The mean bond length averages each kind of bond's median. The formation energy is from the elements' crystals, in the same build and at the same cutoff but on their own k-meshes, with no correction. The electrons' responses are plain r²SCAN's. ε∞ and the Born charges are by perturbation theory, on a shifted 2×2×2 mesh. The spectrum is the DFT code's, of independent electrons on a 2×2×2 mesh, with the empty bands raised by HSE06's shift. Tauc's line is fitted where α is 100,000 to 400,000 per cm. The index is at 1550 nm, from that spectrum alone. The index leaves out the defects' absorption, below the Tauc gap or under 0.25 eV in r²SCAN. From that cut up to the foot of the range of Tauc's fit, or to 0.2 eV above the cut if that is higher, ε₂ is capped by a curve of Tauc's form, (1 − cut/E)², which is scaled to meet the spectrum there, so that ε₂ falls to zero with no step. That shape is a choice. The cut, and the share of ε₂ that the cap keeps, are the whole glass's. A nearly gapless cell's index can be a fifth from the others'. In plain r²SCAN this cell's gap is 0.82 eV at Γ, but 0.74 eV on the spectrum's mesh, so a gap at Γ overstates its band gap.", "check_against_measurements": "None of these values has been checked against measurements.", "atoms_in_the_cell": {"Ga": 12, "Se": 74, "Te": 14}, "density_g_per_cm3": 4.695, "youngs_modulus_gpa": null, "mean_coordination": 2.42, "mean_bond_length_angstrom": 2.465, "formation_energy_ev_per_atom": -0.105, "static_dielectric_constant": 14.834, "refractive_index": 3.054, "tauc_gap_ev": 1.144, "bulk_modulus_gpa": null, "shear_modulus_gpa": null, "electronic_dielectric_constant": 9.282, "hse06_gap_between_levels_at_gamma_ev": 1.248, "failures": [], "structure_relaxed_by_dft": {"cubic_cell_side_angstrom": 14.414, "positions_angstrom": {"Ga": [[6.736, 3.679, 3.007], [1.464, 8.088, 8.253], [1.659, 11.797, 6.775], [5.836, 4.261, 14.033], [1.346, 0.745, 5.457], [10.943, 0.046, 13.808], [11.472, 10.525, 14.035], [8.635, 13.984, 8.177], [0.156, 4.28, 9.559], [11.364, 9.019, 5.454], [14.043, 0.216, 1.92], [1.735, 4.369, 7.021]], "Se": [[8.079, 12.182, 9.638], [1.492, 1.525, 13.529], [13.174, 5.853, 3.526], [6.503, 2.951, 12.085], [14.139, 5.618, 11.537], [5.463, 6.57, 13.374], [6.725, 1.268, 3.051], [4.819, 14.1, 14.115], [5.258, 6.491, 11.037], [12.793, 8.754, 12.951], [3.178, 0.924, 3.891], [10.142, 9.985, 10.268], [5.364, 9.724, 10.529], [10.446, 0.176, 5.104], [7.787, 4.636, 1.069], [10.908, 14.28, 7.337], [1.286, 11.64, 10.229], [8.164, 4.641, 4.826], [12.919, 2.733, 8.807], [0.283, 2.931, 5.606], [13.424, 0.035, 10.883], [5.473, 10.395, 14.02], [9.738, 6.856, 2.669], [5.106, 14.31, 7.205], [7.228, 13.872, 6.231], [1.575, 14.136, 0.653], [7.841, 11.577, 3.512], [1.528, 14.046, 7.527], [9.447, 6.874, 12.158], [8.855, 0.813, 2.29], [3.677, 10.672, 7.331], [9.812, 4.662, 7.885], [10.938, 12.418, 12.502], [2.111, 9.65, 0.783], [4.423, 4.392, 2.834], [11.518, 5.246, 14.386], [10.143, 3.443, 13.729], [6.074, 7.335, 4.03], [2.205, 3.189, 9.005], [5.936, 3.753, 8.257], [7.71, 8.479, 5.34], [14.342, 9.064, 1.405], [6.946, 9.816, 12.246], [13.772, 12.078, 11.426], [6.984, 10.727, 5.463], [6.042, 8.586, 2.079], [10.201, 3.553, 4.191], [2.942, 6.244, 10.798], [9.204, 10.175, 0.442], [0.847, 5.631, 0.672], [11.007, 3.8, 9.668], [3.417, 5.395, 5.673], [11.879, 4.935, 5.214], [1.978, 8.4, 10.558], [3.27, 9.84, 2.843], [3.156, 8.495, 6.56], [13.263, 2.491, 2.102], [13.11, 11.148, 1.308], [1.145, 0.842, 11.302], [8.67, 0.807, 14.261], [10.747, 7.574, 7.271], [13.775, 9.11, 5.351], [4.812, 12.086, 10.428], [14.05, 13.802, 4.261], [10.445, 11.093, 6.297], [11.248, 8.582, 3.052], [4.142, 3.137, 0.855], [6.263, 12.436, 0.45], [8.207, 1.542, 9.474], [11.717, 1.926, 12.473], [8.838, 4.736, 11.789], [2.99, 12.116, 11.852], [0.082, 6.079, 7.789], [11.798, 13.922, 1.52]], "Te": [[8.812, 8.697, 8.466], [8.133, 2.728, 7.199], [3.663, 12.58, 3.29], [11.593, 7.928, 10.887], [5.181, 6.013, 7.398], [5.68, 0.524, 11.792], [14.12, 10.101, 7.676], [8.246, 13.388, 11.926], [4.496, 1.998, 5.947], [10.399, 12.129, 4.069], [13.818, 4.188, 13.646], [1.156, 11.647, 4.052], [0.65, 4.029, 3.032], [8.26, 7.781, 0.754]]}}, "notes_on_the_results": {"why_null": "Values of youngs_modulus_gpa, bulk_modulus_gpa and shear_modulus_gpa that aren't known to be sound are left out."}, "run_times": ["melt and quench on a learned NEP in LAMMPS, and an anneal on PET-MAD-S 1.6, of which only 4 hot melts are used here, 6 runs (100 atoms): 840 to 1,135 s each on 4 vCPUs (AMD EPYC).", "r²SCAN+rVV10 dynamics in the DFT code, for one of a quench's four stages, 16 runs (100 atoms): 195 to 386 s each on one H100.", "r²SCAN+rVV10 relaxation, 4 runs (100 atoms): 167 to 405 s each on 8 vCPUs (AMD EPYC).", "r²SCAN optical spectrum and HSE06 levels in the DFT code, 4 runs (100 atoms): 143 to 516 s each on 16 vCPUs (AMD EPYC, Intel Xeon).", "r²SCAN+rVV10 elastic constants in the DFT code, with the ions' moves proposed by the learned potential PET-MAD-S 1.6, 3 runs (100 atoms): 205 to 451 s each on 16 vCPUs (AMD EPYC, Intel Xeon).", "r²SCAN response to a field in the DFT code, 2 runs (100 atoms): 22 to 24 s each on one H100.", "r²SCAN+rVV10 force constants in the DFT code, along moves proposed by the learned potential PET-MAD-S 1.6, 2 runs (100 atoms): 129 to 149 s each on 16 vCPUs (AMD EPYC).", "elastic constants in the DFT code, with no result: 160 s on 16 vCPUs (AMD EPYC)."]}